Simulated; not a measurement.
{"formula": "LiBaNpF8", "space_group": "P1", "property": "orbital make-up of the electronic states", "method": {"name": "r²SCAN+U (U = 1 eV on Np), with Löwdin's projections of the states", "program": "dft", "known_error": "We haven't tested it with a U on an f shell, and without a U another choice of orbitals often changes a share by 10 to 60% of itself, and typically moves a centre by 0.1 eV, or by 0.3 for an early metal's d and 0.7 for a metal's p."}, "notes": ["The DFT code projects the states on free atoms' orbitals, made orthogonal by Löwdin's method, and our own script averages over energy, so counts and shares are approximate.", "A shell's centre is the mean energy of the middle 80% of its filled states, over all its element's atoms, and its marks are the means around their 10% and 90% points. Its count includes its share of the bonds, so a formally empty shell has one too.", "What a shell has below the lowest energy that is counted, as in the 2s bands of N, O and F, is left out, so its count can be short.", "Energies are from the valence-band top, and states are counted down to −12 eV, or −17 for Ba 5p. A shell may have gaps between its marks, so its centre is a mean and needn't be a level. Weight in a distant band can pull a mark far out, and the centre too.", "The U lowers the filled states of the shell that it acts on and raises the empty ones, so these figures depend on its size.", "In reality the 5f states of Np are much changed by spin–orbit coupling and by correlation, which are left out, so their figures are only a rough guide.", "The shares of the highest filled and the lowest empty state are means over any states that are degenerate with them. Those within 0.3 eV can differ, since a flatter band nearby can outweigh that state.", "The rest of the states lies in shells that aren't named, such as most elements' outer s, or in no orbital, as between the atoms. Most metals' empty p shells aren't projected on, so their neighbours' counts and shares take in part of that weight.", "The empty d shell of Ba is projected on for the shares, and not for the counts.", "The d shells of Ba and Np are wide enough to take in part of the neighbours' states, so their weight in the filled states can be too high.", "These states are calculated without spin–orbit coupling, which would split Ba 5p.", "The remaining notes are on the crystal's structure and ground state.", "The ground state's moments on neptunium are the spins alone, without the orbital moments that spin–orbit coupling brings. The real moments on neptunium, and their order, may be quite different, or they may vanish.", "With spin–orbit coupling a gap in r²SCAN+U is usually too narrow, so it needn't be nearer the real one than the gap without.", "r²SCAN+U can choose the wrong magnetic order, or give one to a crystal that really has none."], "caution": "The crystal's structure or ground state is in some doubt; see the notes after the results.", "structure": {"cell": {"a": 5.268, "b": 5.589, "c": 6.524, "alpha": 107.86, "beta": 100.02, "gamma": 102.72}, "sites": [["Li", "1a", 0, 0, 0], ["Ba", "1a", 0.7362, 0.2845, 0.4677], ["Np", "1a", 0.3353, 0.5669, 0.0389], ["F", "1a", 0.0013, 0.204, 0.8177], ["F", "1a", 0.0549, 0.6889, 0.8245], ["F", "1a", 0.1074, 0.3825, 0.2285], ["F", "1a", 0.2453, 0.925, 0.2289], ["F", "1a", 0.4165, 0.4456, 0.7104], ["F", "1a", 0.5323, 0.2863, 0.0448], ["F", "1a", 0.611, 0.7124, 0.3782], ["F", "1a", 0.6785, 0.87, 0.0601]], "relaxed_in": "r²SCAN+U (U = 1 eV on Np)", "starting_structure": "a calculated one, made by putting other elements into a structure from the Materials Project or the Crystallography Open Database and relaxing it with the learned potential PET-OMat"}, "values": {"filled_shells": {"Ba 5p": {"electrons_per_atom": 5.9, "centre_eV": -9.38, "lower_mark_eV": -9.4, "upper_mark_eV": -8.3}, "Np 6d": {"electrons_per_atom": 1.3, "centre_eV": -3.7, "lower_mark_eV": -4.3, "upper_mark_eV": -2.8}, "Np 5f": {"electrons_per_atom": 3.3, "centre_eV": -1.53, "lower_mark_eV": -3.3, "upper_mark_eV": 0.0}, "F 2p": {"electrons_per_atom": 5.5, "centre_eV": -2.41, "lower_mark_eV": -3.9, "upper_mark_eV": -1.2}}, "shares_within_0.3_eV_of_the_valence_band_top_percent": {"Np 5f": 71, "F 2p": 27, "the rest": 1}, "shares_within_0.3_eV_of_the_conduction_band_bottom_percent": {"Np 5f": 82, "F 2p": 15, "the rest": 2}, "shares_of_the_highest_filled_state_percent": {"Np 5f": 70, "F 2p": 28, "the rest": 1}, "shares_of_the_lowest_empty_state_percent": {"Np 5f": 84, "F 2p": 14, "the rest": 2}, "other_spins_edge_below_the_valence_band_top_eV": 0.93, "other_spins_edge_above_the_conduction_band_bottom_eV": 1.03, "top_and_bottom_have_opposite_spins": false}, "ground_state": {"method": "r²SCAN+U", "program": "dft", "energy_above_hull_meV_per_atom": 9, "magnetic_order": "ferromagnetic", "kind_of_order_is_decided_in_this_method": false}, "notes_on_the_results": {"notes": ["The highest energy at which Ba 5p holds most of the states is −9.24 eV, and the next band begins 4.80 eV above that.", "The remaining notes are on the crystal's structure and ground state.", "The crystal's relaxation moved far from the starting structure.", "The crystal's relaxation began in space group I-4 with 11 atoms in the primitive cell, and didn't keep that symmetry.", "The magnetic order is undecided, since the lowest states are too close to rank with confidence.", "The electrons with a U may settle in several states, and this is the lowest that a search found in this cell. An order of f orbitals can distort a crystal far more here than it really does."]}, "run_times": {"this_property": ["r²SCAN+U single point with density of states, 2 runs (11 atoms, 5×5×5 k-mesh, 1,210-point k-mesh for the density of states, spin-polarised): 2.6 to 2.8 min each on 16 vCPUs (Intel Xeon).", "Of these, the runs added for the analysis of the shells (methods run: r²SCAN+U) used 42 vCPU-minutes.", "Of these, the runs added for the analysis of the band edges (methods run: r²SCAN+U) used 45 vCPU-minutes.", "A calculation may also rest on runs that weren't added for it."]}}